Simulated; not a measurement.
{"material": "amorphous Al₀.₉Ga₀.₁O₁.₀₉N₀.₂₇ on GaN", "family": "amorphous insulators on GaN and silicon carbide", "design": {"channel": "GaN", "host": "Al", "guest": "Ga", "share": 0.1, "nitrogen": 0.2}, "what": "one periodic stack of amorphous Al₀.₉Ga₀.₁O₁.₀₉N₀.₂₇ and GaN(0001), with two interfaces", "formula": "Al51Ga126H18N137O69", "method": "Quenched from the melt with the learned potential PET-MAD, and partly relaxed in r²SCAN with the channel's inner planes held. The barriers use this stack's line-up, HSE06 edges for the channel, and dielectric-dependent PBE0 edges for the vibrating glass. The channel is two mirrored halves, whose backs are capped with hydrogen and face each other across a gap.", "check_against_measurements": {"summary": "Barriers for holes were compared with 18 photoemission values from three groups, mostly of simple oxides on GaN. A change of insulator within one group's values was 0.63 eV off, against 1.03 eV for predicting no change, but among the metal oxides alone it was hardly better than predicting no change. Barriers for electrons failed the same check (1.6 eV off, no better than no change), and oxynitrides, the interface's own dipole and the other properties are unchecked.", "properties": {"barrier for holes": {"bar": "missed, with an error in a change of 0.63 eV, where 0.5 was allowed and predicting no change gives 1.03", "least_change_taken_as_resolved": "0.65 eV"}}, "failed": {"barrier for electrons": "an error in a change of 1.63 eV, against a bar of 0.50 and 1.60 for predicting no change"}}, "known_limit": "Against 12 measured cases on GaN and SiC, ten of this method's conduction edges were within about 0.8 eV, as often high as low. MgO's was about 3 eV too low, and that of an oxide of Al and Ti 1.5 eV too high. So a change in the barrier for electrons between insulators was no better than predicting none.", "caveats": ["By our own rule, a cell is partly crystallised if its cations' strongest Bragg peak is over half a perfect crystal's. Glassy ones have 0.15 to 0.4 of it, and some lie between.", "The hybrid's gaps of these glasses can miss those of real films by about 2 eV either way. Silica's is 9.9 eV against a measured 8.9 (Afanas'ev and Stesmans, 2000), and MgO's barriers on GaN are 2.3 eV for holes and 0.1 for electrons, against a measured 1.2 and 2.8 (Supardan and colleagues, 2019)."], "against_photoemission": "This very pair wasn't compared. In the check's Al₂O₃ on GaN, the insulator's conduction edge over the channel's valence edge is 0.13 eV above the median of 3 series of measurements (whose values span 0.8 eV), and the barrier for holes is within 0.1 eV of the median of 2 series of measurements (whose values span 0.8 eV). Nitrogen moves the valence edge, and this design may miss by another amount.", "quench_ps": 13.8, "partly_crystallised": false, "strongest_bragg_peak_of_the_cations": 0.245, "barriers_ev": {"electrons": 1.888, "holes": 0.707}, "r2scan_gap_at_one_k_point_ev": 1.838, "largest_force_left_ev_angstrom": 0.057, "structure_from_learned_potential": {"lattice_angstrom": [[9.567, 5.524, 0.0], [-9.567, 5.524, 0.0], [0.0, 0.0, 45.542]], "sites_fractional": [["Ga", 0.0022, 0.5005, 0.617], ["Ga", 0.1708, 0.8303, 0.6191], ["Ga", 0.0117, 0.0039, 0.6145], ["Ga", 0.1672, 0.3356, 0.6161], ["Ga", 0.3352, 0.6655, 0.6172], ["Ga", 0.3412, 0.1751, 0.6146], ["Ga", 0.5043, 0.5056, 0.6154], ["Ga", 0.6699, 0.8393, 0.6157], ["Ga", 0.4999, 0.0014, 0.6154], ["Ga", 0.6692, 0.3388, 0.613], ["Ga", 0.8394, 0.675, 0.6135], ["Ga", 0.8348, 0.1649, 0.6166], ["N", 0.1686, 0.6657, 0.6026], ["N", 0.3332, 0.0017, 0.603], ["N", 0.1737, 0.1713, 0.6007], ["N", 0.3368, 0.5009, 0.602], ["N", 0.5024, 0.8364, 0.6024], ["N", 0.5046, 0.3405, 0.6005], ["N", 0.6696, 0.6727, 0.6016], ["N", 0.8405, 0.0016, 0.6025], ["N", 0.668, 0.168, 0.6018], ["N", 0.8379, 0.5058, 0.6023], ["N", 0.0093, 0.836, 0.6012], ["N", 0.9975, 0.3339, 0.6016], ["Ga", 0.1668, 0.6667, 0.5597], ["Ga", 0.3323, 0.9995, 0.5595], ["Ga", 0.1676, 0.1677, 0.5586], ["Ga", 0.3334, 0.4999, 0.5593], ["Ga", 0.4999, 0.8332, 0.5592], ["Ga", 0.5, 0.3342, 0.5581], ["Ga", 0.6666, 0.6673, 0.5587], ["Ga", 0.8345, 0.0005, 0.5592], ["Ga", 0.667, 0.1662, 0.5589], ["Ga", 0.835, 0.501, 0.5588], ["Ga", 0.0024, 0.8342, 0.5588], ["Ga", 0.9997, 0.3335, 0.5593], ["N", 0.0, 0.5, 0.545], ["N", 0.1667, 0.8333, 0.545], ["N", 0.0, 0.0, 0.545], ["N", 0.1667, 0.3333, 0.545], ["N", 0.3333, 0.6667, 0.545], ["N", 0.3333, 0.1667, 0.545], ["N", 0.5, 0.5, 0.545], ["N", 0.6667, 0.8333, 0.545], ["N", 0.5, 0.0, 0.545], ["N", 0.6667, 0.3333, 0.545], ["N", 0.8333, 0.6667, 0.545], ["N", 0.8333, 0.1667, 0.545], ["Ga", 0.0, 0.5, 0.502], ["Ga", 0.1667, 0.8333, 0.502], ["Ga", 0.0, 0.0, 0.502], ["Ga", 0.1667, 0.3333, 0.502], ["Ga", 0.3333, 0.6667, 0.502], ["Ga", 0.3333, 0.1667, 0.502], ["Ga", 0.5, 0.5, 0.502], ["Ga", 0.6667, 0.8333, 0.502], ["Ga", 0.5, 0.0, 0.502], ["Ga", 0.6667, 0.3333, 0.502], ["Ga", 0.8333, 0.6667, 0.502], ["Ga", 0.8333, 0.1667, 0.502], ["N", 0.1667, 0.6667, 0.488], ["N", 0.3333, 1.0, 0.488], ["N", 0.1667, 0.1667, 0.488], ["N", 0.3333, 0.5, 0.488], ["N", 0.5, 0.8333, 0.488], ["N", 0.5, 0.3333, 0.488], ["N", 0.6667, 0.6667, 0.488], ["N", 0.8333, 1.0, 0.488], ["N", 0.6667, 0.1667, 0.488], ["N", 0.8333, 0.5, 0.488], ["N", 0.0, 0.8333, 0.488], ["N", 1.0, 0.3333, 0.488], ["Ga", 0.1667, 0.6667, 0.445], ["Ga", 0.3333, 1.0, 0.445], ["Ga", 0.1667, 0.1667, 0.445], ["Ga", 0.3333, 0.5, 0.445], ["Ga", 0.5, 0.8333, 0.445], ["Ga", 0.5, 0.3333, 0.445], ["Ga", 0.6667, 0.6667, 0.445], ["Ga", 0.8333, 1.0, 0.445], ["Ga", 0.6667, 0.1667, 0.445], ["Ga", 0.8333, 0.5, 0.445], ["Ga", 0.0, 0.8333, 0.445], ["Ga", 1.0, 0.3333, 0.445], ["N", 0.0, 0.5, 0.4309], ["N", 0.1667, 0.8333, 0.4309], ["N", 0.0, 0.0, 0.4309], ["N", 0.1667, 0.3333, 0.4309], ["N", 0.3333, 0.6667, 0.4309], ["N", 0.3333, 0.1667, 0.4309], ["N", 0.5, 0.5, 0.4309], ["N", 0.6667, 0.8333, 0.4309], ["N", 0.5, 0.0, 0.4309], ["N", 0.6667, 0.3333, 0.4309], ["N", 0.8333, 0.6667, 0.4309], ["N", 0.8333, 0.1667, 0.4309], ["Ga", 0.0, 0.5, 0.388], ["Ga", 0.1667, 0.8333, 0.388], ["Ga", 0.0, 0.0, 0.388], ["Ga", 0.1667, 0.3333, 0.388], ["Ga", 0.3333, 0.6667, 0.388], ["Ga", 0.3333, 0.1667, 0.388], ["Ga", 0.5, 0.5, 0.388], ["Ga", 0.6667, 0.8333, 0.388], ["Ga", 0.5, 0.0, 0.388], ["Ga", 0.6667, 0.3333, 0.388], ["Ga", 0.8333, 0.6667, 0.388], ["Ga", 0.8333, 0.1667, 0.388], ["N", 0.1667, 0.6667, 0.3739], ["N", 0.3333, 1.0, 0.3739], ["N", 0.1667, 0.1667, 0.3739], ["N", 0.3333, 0.5, 0.3739], ["N", 0.5, 0.8333, 0.3739], ["N", 0.5, 0.3333, 0.3739], ["N", 0.6667, 0.6667, 0.3739], ["N", 0.8333, 1.0, 0.3739], ["N", 0.6667, 0.1667, 0.3739], ["N", 0.8333, 0.5, 0.3739], ["N", 0.0, 0.8333, 0.3739], ["N", 1.0, 0.3333, 0.3739], ["H", 0.3333, 1.0, 0.3515], ["H", 0.1667, 0.1667, 0.3515], ["H", 0.3333, 0.5, 0.3515], ["H", 0.5, 0.8333, 0.3515], ["H", 0.6667, 0.6667, 0.3515], ["H", 0.6667, 0.1667, 0.3515], ["H", 0.8333, 0.5, 0.3515], ["H", 0.0, 0.8333, 0.3515], ["H", 1.0, 0.3333, 0.3515], ["Ga", 0.0032, 0.4999, 0.0027], ["Ga", 0.1718, 0.8316, 0.0014], ["Ga", 0.0052, 0.0008, 0.0018], ["Ga", 0.1673, 0.3245, 0.9982], ["Ga", 0.3335, 0.6593, 0.0005], ["Ga", 0.3323, 0.1632, 0.9974], ["Ga", 0.5013, 0.4973, 0.9999], ["Ga", 0.6649, 0.8288, 0.9972], ["Ga", 0.502, 0.9949, 1.0], ["Ga", 0.6619, 0.3304, 0.0027], ["Ga", 0.834, 0.6661, 0.0026], ["Ga", 0.8357, 0.171, 0.9988], ["N", 0.1698, 0.6642, 0.0152], ["N", 0.3379, 0.0004, 0.0139], ["N", 0.1711, 0.1653, 0.015], ["N", 0.3322, 0.4935, 0.0139], ["N", 0.4987, 0.8283, 0.0138], ["N", 0.4963, 0.3288, 0.0147], ["N", 0.6667, 0.6651, 0.0147], ["N", 0.8338, 0.0012, 0.0119], ["N", 0.6673, 0.1638, 0.0135], ["N", 0.8332, 0.497, 0.0147], ["N", 0.0031, 0.8312, 0.0152], ["N", 0.0036, 0.3319, 0.0138], ["Ga", 0.1678, 0.6669, 0.0577], ["Ga", 0.3344, 0.0012, 0.0567], ["Ga", 0.1682, 0.1673, 0.0571], ["Ga", 0.333, 0.4987, 0.0567], ["Ga", 0.5, 0.8325, 0.0567], ["Ga", 0.4983, 0.3325, 0.0571], ["Ga", 0.6659, 0.6667, 0.0571], ["Ga", 0.8328, 0.9998, 0.056], ["Ga", 0.6668, 0.1656, 0.057], ["Ga", 0.8333, 0.5, 0.0577], ["Ga", 0.0007, 0.8333, 0.0576], ["Ga", 0.0011, 0.3324, 0.0569], ["N", 0.0, 0.5, 0.0711], ["N", 0.1667, 0.8333, 0.0711], ["N", 0.0, 0.0, 0.0711], ["N", 0.1667, 0.3333, 0.0711], ["N", 0.3333, 0.6667, 0.0711], ["N", 0.3333, 0.1667, 0.0711], ["N", 0.5, 0.5, 0.0711], ["N", 0.6667, 0.8333, 0.0711], ["N", 0.5, 0.0, 0.0711], ["N", 0.6667, 0.3333, 0.0711], ["N", 0.8333, 0.6667, 0.0711], ["N", 0.8333, 0.1667, 0.0711], ["Ga", 0.0, 0.5, 0.1141], ["Ga", 0.1667, 0.8333, 0.1141], ["Ga", 0.0, 0.0, 0.1141], ["Ga", 0.1667, 0.3333, 0.1141], ["Ga", 0.3333, 0.6667, 0.1141], ["Ga", 0.3333, 0.1667, 0.1141], ["Ga", 0.5, 0.5, 0.1141], ["Ga", 0.6667, 0.8333, 0.1141], ["Ga", 0.5, 0.0, 0.1141], ["Ga", 0.6667, 0.3333, 0.1141], ["Ga", 0.8333, 0.6667, 0.1141], ["Ga", 0.8333, 0.1667, 0.1141], ["N", 0.1667, 0.6667, 0.1281], ["N", 0.3333, 1.0, 0.1281], ["N", 0.1667, 0.1667, 0.1281], ["N", 0.3333, 0.5, 0.1281], ["N", 0.5, 0.8333, 0.1281], ["N", 0.5, 0.3333, 0.1281], ["N", 0.6667, 0.6667, 0.1281], ["N", 0.8333, 1.0, 0.1281], ["N", 0.6667, 0.1667, 0.1281], ["N", 0.8333, 0.5, 0.1281], ["N", 0.0, 0.8333, 0.1281], ["N", 1.0, 0.3333, 0.1281], ["Ga", 0.1667, 0.6667, 0.1711], ["Ga", 0.3333, 1.0, 0.1711], ["Ga", 0.1667, 0.1667, 0.1711], ["Ga", 0.3333, 0.5, 0.1711], ["Ga", 0.5, 0.8333, 0.1711], ["Ga", 0.5, 0.3333, 0.1711], ["Ga", 0.6667, 0.6667, 0.1711], ["Ga", 0.8333, 1.0, 0.1711], ["Ga", 0.6667, 0.1667, 0.1711], ["Ga", 0.8333, 0.5, 0.1711], ["Ga", 0.0, 0.8333, 0.1711], ["Ga", 1.0, 0.3333, 0.1711], ["N", 0.0, 0.5, 0.1851], ["N", 0.1667, 0.8333, 0.1851], ["N", 0.0, 0.0, 0.1851], ["N", 0.1667, 0.3333, 0.1851], ["N", 0.3333, 0.6667, 0.1851], ["N", 0.3333, 0.1667, 0.1851], ["N", 0.5, 0.5, 0.1851], ["N", 0.6667, 0.8333, 0.1851], ["N", 0.5, 0.0, 0.1851], ["N", 0.6667, 0.3333, 0.1851], ["N", 0.8333, 0.6667, 0.1851], ["N", 0.8333, 0.1667, 0.1851], ["Ga", 0.0, 0.5, 0.2281], ["Ga", 0.1667, 0.8333, 0.2281], ["Ga", 0.0, 0.0, 0.2281], ["Ga", 0.1667, 0.3333, 0.2281], ["Ga", 0.3333, 0.6667, 0.2281], ["Ga", 0.3333, 0.1667, 0.2281], ["Ga", 0.5, 0.5, 0.2281], ["Ga", 0.6667, 0.8333, 0.2281], ["Ga", 0.5, 0.0, 0.2281], ["Ga", 0.6667, 0.3333, 0.2281], ["Ga", 0.8333, 0.6667, 0.2281], ["Ga", 0.8333, 0.1667, 0.2281], ["N", 0.1667, 0.6667, 0.2422], ["N", 0.3333, 1.0, 0.2422], ["N", 0.1667, 0.1667, 0.2422], ["N", 0.3333, 0.5, 0.2422], ["N", 0.5, 0.8333, 0.2422], ["N", 0.5, 0.3333, 0.2422], ["N", 0.6667, 0.6667, 0.2422], ["N", 0.8333, 1.0, 0.2422], ["N", 0.6667, 0.1667, 0.2422], ["N", 0.8333, 0.5, 0.2422], ["N", 0.0, 0.8333, 0.2422], ["N", 1.0, 0.3333, 0.2422], ["H", 0.3333, 1.0, 0.2646], ["H", 0.1667, 0.1667, 0.2646], ["H", 0.3333, 0.5, 0.2646], ["H", 0.5, 0.8333, 0.2646], ["H", 0.6667, 0.6667, 0.2646], ["H", 0.6667, 0.1667, 0.2646], ["H", 0.8333, 0.5, 0.2646], ["H", 0.0, 0.8333, 0.2646], ["H", 1.0, 0.3333, 0.2646], ["Al", 0.1575, 0.1352, 0.9353], ["O", 0.6682, 0.2251, 0.7043], ["N", 0.1632, 0.8855, 0.8638], ["O", 0.2864, 0.6087, 0.9596], ["O", 0.3482, 0.6653, 0.6559], ["Al", 0.0187, 0.3215, 0.8521], ["N", 0.6074, 0.1137, 0.8172], ["O", 0.9733, 0.7288, 0.703], ["N", 0.1287, 0.0243, 0.808], ["O", 0.4449, 0.6324, 0.7143], ["Ga", 0.9412, 0.1864, 0.7799], ["Al", 0.9025, 0.6332, 0.7811], ["Al", 0.4272, 0.9638, 0.8311], ["O", 0.2443, 0.1801, 0.8973], ["O", 0.367, 0.8179, 0.7059], ["N", 0.1351, 0.303, 0.6557], ["O", 0.857, 0.4708, 0.8019], ["O", 0.9831, 0.1051, 0.9173], ["Al", 0.9824, 0.8158, 0.8787], ["O", 0.4946, 0.5088, 0.7603], ["Al", 0.7266, 0.4837, 0.8919], ["N", 0.8569, 0.0186, 0.807], ["O", 0.5495, 0.3658, 0.9057], ["O", 0.7892, 0.1651, 0.7614], ["Ga", 0.767, 0.8398, 0.7868], ["O", 0.5578, 0.5231, 0.6563], ["O", 0.6053, 0.7882, 0.7664], ["Al", 0.8278, 0.3794, 0.9477], ["O", 0.0693, 0.0071, 0.6541], ["O", 0.6305, 0.9696, 0.7085], ["Al", 0.0525, 0.9678, 0.7689], ["Al", 0.0002, 0.0445, 0.8341], ["O", 0.285, 0.8843, 0.8042], ["Ga", 0.5022, 0.8294, 0.7363], ["Al", 0.7103, 0.7824, 0.8496], ["N", 0.3458, 0.158, 0.9548], ["Al", 0.5141, 0.3544, 0.7632], ["N", 0.4866, 0.3307, 0.8065], ["O", 0.97, 0.4614, 0.8557], ["Ga", 0.0058, 0.2641, 0.9354], ["O", 0.1728, 0.6016, 0.8098], ["Al", 0.1612, 0.6555, 0.946], ["O", 0.8567, 0.1541, 0.8623], ["O", 0.9748, 0.304, 0.8135], ["O", 0.8405, 0.6958, 0.9616], ["Al", 0.8762, 0.5384, 0.8391], ["Al", 0.7468, 0.0699, 0.8309], ["Ga", 0.2985, 0.6187, 0.8381], ["Al", 0.5704, 0.2578, 0.8334], ["N", 0.5503, 0.3933, 0.7125], ["O", 0.644, 0.9003, 0.8453], ["O", 0.8957, 0.4589, 0.7135], ["Al", 0.5097, 0.4967, 0.8251], ["O", 0.5595, 0.6819, 0.8727], ["Al", 0.323, 0.6494, 0.6926], ["O", 0.7754, 0.5461, 0.7497], ["O", 0.706, 0.688, 0.7082], ["Al", 0.5122, 0.5195, 0.8921], ["N", 0.8091, 0.1552, 0.6588], ["O", 0.9728, 0.713, 0.8185], ["Al", 0.998, 0.5005, 0.893], ["N", 0.1638, 0.812, 0.6616], ["Al", 0.2261, 0.7301, 0.781], ["N", 0.1768, 0.8227, 0.9594], ["Al", 0.6366, 0.1393, 0.7762], ["Al", 0.565, 0.8871, 0.9353], ["O", 0.6821, 0.8369, 0.6575], ["Al", 0.4502, 0.6294, 0.7761], ["Ga", 0.3044, 0.1777, 0.7995], ["O", 0.0219, 0.8722, 0.914], ["O", 0.687, 0.6164, 0.909], ["O", 0.4935, 0.9782, 0.9581], ["O", 0.1489, 0.5609, 0.7054], ["Al", 0.7157, 0.3851, 0.7259], ["O", 0.5066, 0.9948, 0.7552], ["Al", 0.6616, 0.1825, 0.6672], ["Al", 0.278, 0.0955, 0.7279], ["O", 0.342, 0.2077, 0.759], ["O", 0.6792, 0.9509, 0.9029], ["N", 0.8906, 0.7984, 0.7671], ["Al", 0.6929, 0.6901, 0.6696], ["Al", 0.8491, 0.7097, 0.7304], ["O", 0.359, 0.2284, 0.6555], ["Al", 0.0121, 0.8315, 0.9495], ["O", 0.6943, 0.4094, 0.8532], ["N", 0.6399, 0.8034, 0.957], ["Al", 0.3391, 0.917, 0.6793], ["N", 0.89, 0.9065, 0.8632], ["Al", 0.6718, 0.6625, 0.9457], ["O", 0.1859, 0.1576, 0.7057], ["Al", 0.256, 0.3343, 0.875], ["Al", 0.0153, 0.464, 0.7936], ["Al", 0.0173, 0.8419, 0.6714], ["O", 0.8954, 0.9833, 0.6995], ["O", 0.054, 0.3892, 0.7632], ["O", 0.158, 0.9454, 0.7447], ["O", 0.205, 0.4561, 0.8587], ["Al", 0.5056, 0.3301, 0.9432], ["O", 0.8343, 0.4368, 0.9121], ["Al", 0.541, 0.5498, 0.7222], ["Al", 0.1871, 0.1819, 0.6674], ["O", 0.8847, 0.6293, 0.8739], ["Al", 0.1341, 0.8671, 0.8245], ["O", 0.1095, 0.2084, 0.8516], ["O", 0.9959, 0.5158, 0.961], ["O", 0.8476, 0.2324, 0.958], ["O", 0.6216, 0.2768, 0.7583], ["Al", 0.5458, 0.0691, 0.7201], ["N", 0.1723, 0.3046, 0.956], ["O", 0.0324, 0.3696, 0.9036], ["O", 0.4068, 0.5703, 0.8122], ["O", 0.6642, 0.3452, 0.9613], ["O", 0.9849, 0.473, 0.6582], ["O", 0.4337, 0.4165, 0.8591], ["Al", 0.987, 0.31, 0.6699], ["O", 0.0567, 0.6398, 0.7667], ["O", 0.9973, 0.2729, 0.7082], ["N", 0.3768, 0.8045, 0.8549], ["Al", 0.7571, 0.9875, 0.682], ["O", 0.4985, 0.0223, 0.6569], ["O", 0.388, 0.0608, 0.7053], ["O", 0.0515, 0.9984, 0.9631], ["O", 0.6431, 0.322, 0.6536], ["Al", 0.3282, 0.4763, 0.945], ["Al", 0.5212, 0.3572, 0.6731], ["O", 0.0301, 0.1113, 0.7564], ["O", 0.8526, 0.72, 0.6538], ["O", 0.1383, 0.6594, 0.9072], ["Al", 0.2869, 0.0605, 0.88], ["Al", 0.2773, 0.8126, 0.8882], ["O", 0.3424, 0.9818, 0.907], ["Al", 0.0233, 0.6009, 0.6888], ["O", 0.4175, 0.1108, 0.8507], ["O", 0.6776, 0.6641, 0.8202], ["Al", 0.5313, 0.828, 0.8781], ["Al", 0.0184, 0.1293, 0.7183], ["O", 0.4212, 0.7962, 0.9105], ["O", 0.3447, 0.46, 0.9072], ["Al", 0.0237, 0.4222, 0.728], ["Al", 0.3421, 0.9898, 0.9454], ["O", 0.3504, 0.703, 0.763], ["Al", 0.8559, 0.0283, 0.889], ["N", 0.5012, 0.4914, 0.958]]}, "structure_after_r2scan": {"lattice_angstrom": [[9.567, 5.524, 0.0], [-9.567, 5.524, 0.0], [0.0, 0.0, 45.542]], "sites_fractional": [["Ga", 0.0001, 0.5004, 0.6171], ["Ga", 0.1684, 0.8299, 0.619], ["Ga", 0.0093, 0.0035, 0.6146], ["Ga", 0.1639, 0.335, 0.6165], ["Ga", 0.3331, 0.6649, 0.6176], ["Ga", 0.3383, 0.1751, 0.6147], ["Ga", 0.5023, 0.5053, 0.6152], ["Ga", 0.6679, 0.8392, 0.6159], ["Ga", 0.4971, 0.0011, 0.6157], ["Ga", 0.6667, 0.3384, 0.6132], ["Ga", 0.8367, 0.6747, 0.6135], ["Ga", 0.8318, 0.1645, 0.617], ["N", 0.1669, 0.6655, 0.6026], ["N", 0.3311, 0.0021, 0.603], ["N", 0.1712, 0.1709, 0.6007], ["N", 0.3346, 0.5006, 0.6022], ["N", 0.5004, 0.8363, 0.6026], ["N", 0.5024, 0.34, 0.6005], ["N", 0.6676, 0.6728, 0.6014], ["N", 0.8385, 0.0017, 0.6026], ["N", 0.6654, 0.1677, 0.6019], ["N", 0.8355, 0.5055, 0.6024], ["N", 0.0068, 0.8357, 0.6012], ["N", 0.9947, 0.3336, 0.6017], ["Ga", 0.1667, 0.6666, 0.5599], ["Ga", 0.3322, 0.9996, 0.5596], ["Ga", 0.1674, 0.1678, 0.5587], ["Ga", 0.3331, 0.4999, 0.5595], ["Ga", 0.4996, 0.8333, 0.5595], ["Ga", 0.4997, 0.3342, 0.5582], ["Ga", 0.6664, 0.6675, 0.5587], ["Ga", 0.8343, 0.0006, 0.5593], ["Ga", 0.6667, 0.1662, 0.5591], ["Ga", 0.8348, 0.501, 0.559], ["Ga", 0.0022, 0.8342, 0.5589], ["Ga", 0.9993, 0.3335, 0.5594], ["N", 0.0, 0.5, 0.545], ["N", 0.1667, 0.8333, 0.545], ["N", 0.0, 0.0, 0.545], ["N", 0.1667, 0.3333, 0.545], ["N", 0.3333, 0.6667, 0.545], ["N", 0.3333, 0.1667, 0.545], ["N", 0.5, 0.5, 0.545], ["N", 0.6667, 0.8333, 0.545], ["N", 0.5, 0.0, 0.545], ["N", 0.6667, 0.3333, 0.545], ["N", 0.8333, 0.6667, 0.545], ["N", 0.8333, 0.1667, 0.545], ["Ga", 0.0, 0.5, 0.502], ["Ga", 0.1667, 0.8333, 0.502], ["Ga", 0.0, 0.0, 0.502], ["Ga", 0.1667, 0.3333, 0.502], ["Ga", 0.3333, 0.6667, 0.502], ["Ga", 0.3333, 0.1667, 0.502], ["Ga", 0.5, 0.5, 0.502], ["Ga", 0.6667, 0.8333, 0.502], ["Ga", 0.5, 0.0, 0.502], ["Ga", 0.6667, 0.3333, 0.502], ["Ga", 0.8333, 0.6667, 0.502], ["Ga", 0.8333, 0.1667, 0.502], ["N", 0.1667, 0.6667, 0.488], ["N", 0.3333, 1.0, 0.488], ["N", 0.1667, 0.1667, 0.488], ["N", 0.3333, 0.5, 0.488], ["N", 0.5, 0.8333, 0.488], ["N", 0.5, 0.3333, 0.488], ["N", 0.6667, 0.6667, 0.488], ["N", 0.8333, 1.0, 0.488], ["N", 0.6667, 0.1667, 0.488], ["N", 0.8333, 0.5, 0.488], ["N", 0.0, 0.8333, 0.488], ["N", 1.0, 0.3333, 0.488], ["Ga", 0.1667, 0.6667, 0.445], ["Ga", 0.3333, 1.0, 0.445], ["Ga", 0.1667, 0.1667, 0.445], ["Ga", 0.3333, 0.5, 0.445], ["Ga", 0.5, 0.8333, 0.445], ["Ga", 0.5, 0.3333, 0.445], ["Ga", 0.6667, 0.6667, 0.445], ["Ga", 0.8333, 1.0, 0.445], ["Ga", 0.6667, 0.1667, 0.445], ["Ga", 0.8333, 0.5, 0.445], ["Ga", 0.0, 0.8333, 0.445], ["Ga", 1.0, 0.3333, 0.445], ["N", 0.0, 0.5, 0.4309], ["N", 0.1667, 0.8333, 0.4309], ["N", 0.0, 0.0, 0.4309], ["N", 0.1667, 0.3333, 0.4309], ["N", 0.3333, 0.6667, 0.4309], ["N", 0.3333, 0.1667, 0.4309], ["N", 0.5, 0.5, 0.4309], ["N", 0.6667, 0.8333, 0.4309], ["N", 0.5, 0.0, 0.4309], ["N", 0.6667, 0.3333, 0.4309], ["N", 0.8333, 0.6667, 0.4309], ["N", 0.8333, 0.1667, 0.4309], ["Ga", 0.0, 0.5, 0.388], ["Ga", 0.1667, 0.8333, 0.388], ["Ga", 0.0, 0.0, 0.388], ["Ga", 0.1667, 0.3333, 0.388], ["Ga", 0.3333, 0.6667, 0.388], ["Ga", 0.3333, 0.1667, 0.388], ["Ga", 0.5, 0.5, 0.388], ["Ga", 0.6667, 0.8333, 0.388], ["Ga", 0.5, 0.0, 0.388], ["Ga", 0.6667, 0.3333, 0.388], ["Ga", 0.8333, 0.6667, 0.388], ["Ga", 0.8333, 0.1667, 0.388], ["N", 0.1667, 0.6667, 0.3739], ["N", 0.3333, 1.0, 0.3739], ["N", 0.1667, 0.1667, 0.3739], ["N", 0.3333, 0.5, 0.3739], ["N", 0.5, 0.8333, 0.3739], ["N", 0.5, 0.3333, 0.3739], ["N", 0.6667, 0.6667, 0.3739], ["N", 0.8333, 1.0, 0.3739], ["N", 0.6667, 0.1667, 0.3739], ["N", 0.8333, 0.5, 0.3739], ["N", 0.0, 0.8333, 0.3739], ["N", 1.0, 0.3333, 0.3739], ["H", 0.3333, 1.0, 0.3515], ["H", 0.1667, 0.1667, 0.3515], ["H", 0.3333, 0.5, 0.3515], ["H", 0.5, 0.8333, 0.3515], ["H", 0.6667, 0.6667, 0.3515], ["H", 0.6667, 0.1667, 0.3515], ["H", 0.8333, 0.5, 0.3515], ["H", 0.0, 0.8333, 0.3515], ["H", 1.0, 0.3333, 0.3515], ["Ga", 0.0011, 0.5, 0.0025], ["Ga", 0.17, 0.8315, 0.0012], ["Ga", 0.0033, 0.0006, 0.0018], ["Ga", 0.1646, 0.3238, 0.9984], ["Ga", 0.3312, 0.6589, 0.0004], ["Ga", 0.3302, 0.163, 0.9974], ["Ga", 0.4992, 0.4973, 0.9998], ["Ga", 0.6622, 0.8288, 0.9969], ["Ga", 0.4998, 0.9949, 0.9998], ["Ga", 0.6598, 0.3302, 0.0026], ["Ga", 0.8316, 0.6659, 0.0025], ["Ga", 0.8335, 0.1712, 0.9989], ["N", 0.168, 0.664, 0.0151], ["N", 0.3361, 0.0003, 0.0139], ["N", 0.1693, 0.1651, 0.0151], ["N", 0.3303, 0.4935, 0.0139], ["N", 0.4964, 0.8283, 0.0138], ["N", 0.4947, 0.329, 0.0146], ["N", 0.6649, 0.6653, 0.0147], ["N", 0.8321, 0.0014, 0.0119], ["N", 0.6652, 0.1638, 0.0136], ["N", 0.8313, 0.4971, 0.0146], ["N", 0.0011, 0.8308, 0.0151], ["N", 0.0016, 0.3322, 0.0138], ["Ga", 0.1676, 0.6669, 0.0576], ["Ga", 0.3342, 0.0012, 0.0566], ["Ga", 0.1682, 0.1673, 0.0571], ["Ga", 0.3327, 0.4987, 0.0566], ["Ga", 0.4997, 0.8325, 0.0566], ["Ga", 0.4981, 0.3325, 0.057], ["Ga", 0.6657, 0.6667, 0.057], ["Ga", 0.8326, 0.9999, 0.0559], ["Ga", 0.6665, 0.1656, 0.0569], ["Ga", 0.8331, 0.5, 0.0576], ["Ga", 0.0005, 0.8333, 0.0575], ["Ga", 0.0009, 0.3326, 0.0568], ["N", 0.0, 0.5, 0.0711], ["N", 0.1667, 0.8333, 0.0711], ["N", 0.0, 0.0, 0.0711], ["N", 0.1667, 0.3333, 0.0711], ["N", 0.3333, 0.6667, 0.0711], ["N", 0.3333, 0.1667, 0.0711], ["N", 0.5, 0.5, 0.0711], ["N", 0.6667, 0.8333, 0.0711], ["N", 0.5, 0.0, 0.0711], ["N", 0.6667, 0.3333, 0.0711], ["N", 0.8333, 0.6667, 0.0711], ["N", 0.8333, 0.1667, 0.0711], ["Ga", 0.0, 0.5, 0.1141], ["Ga", 0.1667, 0.8333, 0.1141], ["Ga", 0.0, 0.0, 0.1141], ["Ga", 0.1667, 0.3333, 0.1141], ["Ga", 0.3333, 0.6667, 0.1141], ["Ga", 0.3333, 0.1667, 0.1141], ["Ga", 0.5, 0.5, 0.1141], ["Ga", 0.6667, 0.8333, 0.1141], ["Ga", 0.5, 0.0, 0.1141], ["Ga", 0.6667, 0.3333, 0.1141], ["Ga", 0.8333, 0.6667, 0.1141], ["Ga", 0.8333, 0.1667, 0.1141], ["N", 0.1667, 0.6667, 0.1281], ["N", 0.3333, 1.0, 0.1281], ["N", 0.1667, 0.1667, 0.1281], ["N", 0.3333, 0.5, 0.1281], ["N", 0.5, 0.8333, 0.1281], ["N", 0.5, 0.3333, 0.1281], ["N", 0.6667, 0.6667, 0.1281], ["N", 0.8333, 1.0, 0.1281], ["N", 0.6667, 0.1667, 0.1281], ["N", 0.8333, 0.5, 0.1281], ["N", 0.0, 0.8333, 0.1281], ["N", 1.0, 0.3333, 0.1281], ["Ga", 0.1667, 0.6667, 0.1711], ["Ga", 0.3333, 1.0, 0.1711], ["Ga", 0.1667, 0.1667, 0.1711], ["Ga", 0.3333, 0.5, 0.1711], ["Ga", 0.5, 0.8333, 0.1711], ["Ga", 0.5, 0.3333, 0.1711], ["Ga", 0.6667, 0.6667, 0.1711], ["Ga", 0.8333, 1.0, 0.1711], ["Ga", 0.6667, 0.1667, 0.1711], ["Ga", 0.8333, 0.5, 0.1711], ["Ga", 0.0, 0.8333, 0.1711], ["Ga", 1.0, 0.3333, 0.1711], ["N", 0.0, 0.5, 0.1851], ["N", 0.1667, 0.8333, 0.1851], ["N", 0.0, 0.0, 0.1851], ["N", 0.1667, 0.3333, 0.1851], ["N", 0.3333, 0.6667, 0.1851], ["N", 0.3333, 0.1667, 0.1851], ["N", 0.5, 0.5, 0.1851], ["N", 0.6667, 0.8333, 0.1851], ["N", 0.5, 0.0, 0.1851], ["N", 0.6667, 0.3333, 0.1851], ["N", 0.8333, 0.6667, 0.1851], ["N", 0.8333, 0.1667, 0.1851], ["Ga", 0.0, 0.5, 0.2281], ["Ga", 0.1667, 0.8333, 0.2281], ["Ga", 0.0, 0.0, 0.2281], ["Ga", 0.1667, 0.3333, 0.2281], ["Ga", 0.3333, 0.6667, 0.2281], ["Ga", 0.3333, 0.1667, 0.2281], ["Ga", 0.5, 0.5, 0.2281], ["Ga", 0.6667, 0.8333, 0.2281], ["Ga", 0.5, 0.0, 0.2281], ["Ga", 0.6667, 0.3333, 0.2281], ["Ga", 0.8333, 0.6667, 0.2281], ["Ga", 0.8333, 0.1667, 0.2281], ["N", 0.1667, 0.6667, 0.2422], ["N", 0.3333, 1.0, 0.2422], ["N", 0.1667, 0.1667, 0.2422], ["N", 0.3333, 0.5, 0.2422], ["N", 0.5, 0.8333, 0.2422], ["N", 0.5, 0.3333, 0.2422], ["N", 0.6667, 0.6667, 0.2422], ["N", 0.8333, 1.0, 0.2422], ["N", 0.6667, 0.1667, 0.2422], ["N", 0.8333, 0.5, 0.2422], ["N", 0.0, 0.8333, 0.2422], ["N", 1.0, 0.3333, 0.2422], ["H", 0.3333, 1.0, 0.2646], ["H", 0.1667, 0.1667, 0.2646], ["H", 0.3333, 0.5, 0.2646], ["H", 0.5, 0.8333, 0.2646], ["H", 0.6667, 0.6667, 0.2646], ["H", 0.6667, 0.1667, 0.2646], ["H", 0.8333, 0.5, 0.2646], ["H", 0.0, 0.8333, 0.2646], ["H", 1.0, 0.3333, 0.2646], ["Al", 0.1514, 0.133, 0.9352], ["O", 0.6591, 0.2233, 0.7047], ["N", 0.1555, 0.8841, 0.8639], ["O", 0.2811, 0.6067, 0.9597], ["O", 0.343, 0.6632, 0.6563], ["Al", 0.0117, 0.3207, 0.8523], ["N", 0.5997, 0.1139, 0.8176], ["O", 0.9667, 0.7278, 0.7029], ["N", 0.1193, 0.0234, 0.8082], ["O", 0.4372, 0.6302, 0.7146], ["Ga", 0.932, 0.1851, 0.7805], ["Al", 0.8952, 0.6333, 0.7813], ["Al", 0.4187, 0.9639, 0.8312], ["O", 0.2367, 0.1785, 0.8975], ["O", 0.36, 0.8172, 0.7062], ["N", 0.1274, 0.3007, 0.6558], ["O", 0.8503, 0.4711, 0.8022], ["O", 0.9757, 0.1034, 0.9176], ["Al", 0.9752, 0.8162, 0.879], ["O", 0.4882, 0.5086, 0.7605], ["Al", 0.7208, 0.4839, 0.8919], ["N", 0.8479, 0.0177, 0.8074], ["O", 0.5443, 0.3662, 0.9058], ["O", 0.7815, 0.1665, 0.7618], ["Ga", 0.7584, 0.8379, 0.7876], ["O", 0.5544, 0.5236, 0.6559], ["O", 0.5967, 0.7871, 0.7671], ["Al", 0.8238, 0.3791, 0.9475], ["O", 0.065, 0.0062, 0.6542], ["O", 0.6229, 0.9677, 0.7088], ["Al", 0.0436, 0.9681, 0.7691], ["Al", 0.9913, 0.0435, 0.8344], ["O", 0.2768, 0.884, 0.8044], ["Ga", 0.4942, 0.8286, 0.7372], ["Al", 0.7018, 0.7821, 0.8503], ["N", 0.3423, 0.1578, 0.9549], ["Al", 0.5054, 0.3536, 0.764], ["N", 0.4786, 0.3306, 0.8068], ["O", 0.9639, 0.4618, 0.8559], ["Ga", 0.0013, 0.2634, 0.9357], ["O", 0.1643, 0.6011, 0.8102], ["Al", 0.1574, 0.6548, 0.9457], ["O", 0.8489, 0.1544, 0.8627], ["O", 0.9685, 0.304, 0.8139], ["O", 0.8364, 0.6954, 0.9616], ["Al", 0.8699, 0.5393, 0.8393], ["Al", 0.7383, 0.0693, 0.8314], ["Ga", 0.29, 0.6175, 0.8385], ["Al", 0.5624, 0.2581, 0.8337], ["N", 0.5433, 0.3936, 0.7123], ["O", 0.6356, 0.8998, 0.8459], ["O", 0.8867, 0.4566, 0.7133], ["Al", 0.5016, 0.4961, 0.8254], ["O", 0.5508, 0.6812, 0.8734], ["Al", 0.3164, 0.6491, 0.6931], ["O", 0.7694, 0.5464, 0.7496], ["O", 0.7, 0.6881, 0.7083], ["Al", 0.505, 0.518, 0.8923], ["N", 0.8028, 0.1545, 0.6592], ["O", 0.9644, 0.7131, 0.8187], ["Al", 0.9913, 0.4998, 0.8931], ["N", 0.159, 0.8111, 0.6613], ["Al", 0.2176, 0.7289, 0.7815], ["N", 0.1738, 0.8224, 0.9593], ["Al", 0.6291, 0.1407, 0.7766], ["Al", 0.5588, 0.8861, 0.9352], ["O", 0.6791, 0.8374, 0.6575], ["Al", 0.4415, 0.6276, 0.7764], ["Ga", 0.2951, 0.1775, 0.8001], ["O", 0.0176, 0.8718, 0.9142], ["O", 0.6811, 0.6163, 0.9088], ["O", 0.4893, 0.9783, 0.9581], ["O", 0.1415, 0.5606, 0.7056], ["Al", 0.707, 0.3849, 0.7261], ["O", 0.4999, 0.9949, 0.7556], ["Al", 0.6547, 0.1815, 0.6678], ["Al", 0.2711, 0.0964, 0.7282], ["O", 0.3343, 0.207, 0.7595], ["O", 0.6712, 0.952, 0.903], ["N", 0.882, 0.798, 0.7673], ["Al", 0.6883, 0.6897, 0.6697], ["Al", 0.8434, 0.7106, 0.7305], ["O", 0.3532, 0.2293, 0.6554], ["Al", 0.0084, 0.8308, 0.9495], ["O", 0.6875, 0.4099, 0.8534], ["N", 0.6343, 0.8023, 0.9568], ["Al", 0.3321, 0.9159, 0.6797], ["N", 0.8818, 0.9063, 0.8638], ["Al", 0.6676, 0.6629, 0.9454], ["O", 0.1801, 0.1596, 0.706], ["Al", 0.2486, 0.3333, 0.8751], ["Al", 0.0076, 0.4631, 0.7941], ["Al", 0.0131, 0.8408, 0.6713], ["O", 0.8907, 0.9857, 0.6999], ["O", 0.0464, 0.3898, 0.7635], ["O", 0.1481, 0.9465, 0.7445], ["O", 0.1975, 0.455, 0.8591], ["Al", 0.5017, 0.3294, 0.9432], ["O", 0.8281, 0.4363, 0.9121], ["Al", 0.5352, 0.5497, 0.7225], ["Al", 0.1813, 0.1814, 0.6678], ["O", 0.8786, 0.6298, 0.874], ["Al", 0.1256, 0.867, 0.8245], ["O", 0.1012, 0.2069, 0.852], ["O", 0.9919, 0.5162, 0.9609], ["O", 0.8435, 0.2329, 0.9584], ["O", 0.6128, 0.2769, 0.7586], ["Al", 0.5378, 0.0673, 0.7205], ["N", 0.1675, 0.3025, 0.9562], ["O", 0.0259, 0.3694, 0.904], ["O", 0.3981, 0.5688, 0.8125], ["O", 0.6603, 0.3447, 0.9613], ["O", 0.9794, 0.4723, 0.6581], ["O", 0.4259, 0.4157, 0.8594], ["Al", 0.9811, 0.3099, 0.6704], ["O", 0.0497, 0.6417, 0.7668], ["O", 0.9921, 0.2748, 0.7086], ["N", 0.3682, 0.8041, 0.855], ["Al", 0.7505, 0.9867, 0.6827], ["O", 0.4916, 0.0217, 0.657], ["O", 0.3793, 0.0589, 0.7056], ["O", 0.0481, 0.9974, 0.9631], ["O", 0.637, 0.3209, 0.6537], ["Al", 0.3229, 0.4745, 0.9451], ["Al", 0.5152, 0.3575, 0.6732], ["O", 0.0227, 0.1125, 0.7568], ["O", 0.848, 0.72, 0.6537], ["O", 0.1314, 0.6586, 0.9072], ["Al", 0.2787, 0.0596, 0.8799], ["Al", 0.268, 0.8125, 0.8881], ["O", 0.3359, 0.9821, 0.9068], ["Al", 0.015, 0.5986, 0.6891], ["O", 0.4077, 0.1111, 0.8505], ["O", 0.6693, 0.6643, 0.8208], ["Al", 0.5218, 0.8271, 0.8783], ["Al", 0.0133, 0.1316, 0.7189], ["O", 0.4132, 0.7958, 0.9109], ["O", 0.3375, 0.4577, 0.9075], ["Al", 0.0159, 0.4231, 0.7286], ["Al", 0.3385, 0.99, 0.9451], ["O", 0.3419, 0.7017, 0.7635], ["Al", 0.8481, 0.0284, 0.8894], ["N", 0.4972, 0.4909, 0.9579]]}, "definitions": "The barrier for holes is the channel's valence edge less the insulator's, and that for electrons is the insulator's conduction edge less the channel's. By our own rule, the glass's valence edge passes over one filled level for every 20 anions, which in oxides usually puts it 0.2 to 0.7 eV under the highest, and with nitrogen can put it further. Its conduction edge passes over up to as many empty levels that are spread over fewer than ten atoms.", "run_times": ["r²SCAN and HSE06 on the channel's crystal (4 atoms): 11 s on 16 vCPUs (Intel Xeon).", "melt, quench and vibrations of the glass with PET-MAD, 6 runs (123 atoms): 2,858 to 3,251 s each on 4 vCPUs (AMD EPYC).", "r²SCAN relaxation of the glass in the DFT code, 6 runs (123 atoms): 129 to 983 s each on 16 vCPUs (Intel Xeon).", "levels of the glass in the DFT code, once with HSE06 and twice with dielectric-dependent PBE0, 6 runs (123 atoms): 217 to 362 s each on 16 vCPUs (Intel Xeon).", "melt and quench of the insulator on the channel with PET-MAD, 10 runs (311 atoms): 717 to 1,972 s each on 16 vCPUs (AMD EPYC, Intel Xeon).", "r²SCAN relaxation of the stack in the DFT code, 10 runs (401 atoms): 360 to 924 s each on 16 vCPUs (Intel Xeon)."]}